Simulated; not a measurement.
{"formula": "CaLa2Te4", "space_group": "I-42d", "property": "lattice thermal conductivity", "of": {"temperature_K": 300}, "method": {"name": "the phonons' Boltzmann equation with three-phonon, four-phonon and isotope scattering, and wave-like tunnelling between branches, on forces from r²SCAN+rVV10", "program": "The DFT code, phono3py 4.13 and FourPhonon 1.3, with our own scripts for the force constants", "known_error": "In our test of r²SCAN near 300 K on 44 crystals that are bonded in three dimensions, it lay typically 13% above single crystals' measured values and 50% above polycrystals', and one in ten was off by a factor of 2."}, "notes": ["The crystal is taken as perfectly ordered, and any mixing of its elements on one kind of site, as in a solid solution, would usually lower the conductivity, and greatly if their masses differ widely.", "The conductivity is a mean over directions, for the perfect lattice as it is at 0 K, whether or not that survives to this temperature.", "The force constants were fitted to the forces in 100 randomly displaced supercells, with Born charges found by perturbation theory with r²SCAN.", "The strongest bonds set the cubic forces' share, which says little of a loosely held atom.", "The carriers' medians are weighted by the heat that each mode carries, and that of the free path needn't be the product of the other two. These medians follow whichever modes still carry the heat, so more scattering can raise them.", "Branches are counted from the lowest at each wavevector.", "The phonons' mesh has 490 wavevectors, and a listed mode's share of the heat is that of all its equivalent wavevectors together. The modes nearest Γ also stand for the longer waves that the mesh misses, so their shares, and those of the lowest frequencies, depend on the mesh.", "Tunnelling between branches is in the conductivity, and is left out of the shares of the heat and of the medians.", "Wavevectors q are in the reciprocal axes of the conventional cell.", "The values leave out spin–orbit coupling.", "The remaining notes are on the crystal's structure and ground state.", "The gap in r²SCAN+rVV10 is typically 20 to 30% too narrow, by our tests.", "With spin–orbit coupling a gap in r²SCAN+rVV10 is usually too narrow, so it needn't be nearer the real one than the gap without."], "values": {"conductivity_W_per_m_K": 0.98, "conductivity_by_axis_W_per_m_K": {"a": 0.97, "b": 0.97, "c": 1.0}, "isotopically_pure_conductivity_W_per_m_K": 0.99, "conductivity_in_100_nm_grains_W_per_m_K": 0.86, "conductivity_by_axis_within_one_100_nm_grain_W_per_m_K": {"a": 0.84, "b": 0.84, "c": 0.91}, "frequency_below_which_heat_is_carried_in_100_nm_grains_cm-1": {"50%": 43, "90%": 110}, "percent_of_heat_by_the_lowest_three_branches_in_100_nm_grains": 59, "lattice_thermal_diffusivity_mm2_per_s": 0.78, "isochoric_heat_capacity_MJ_per_m3_K": 1.26, "heat_carriers": {"median_free_path_nm": 9.0, "median_speed_km_per_s": 1.8, "median_lifetime_ps": 5.1, "percent_of_heat_capacity_that_carries_half_the_heat": 1.7}, "frequency_below_which_heat_is_carried_cm-1": {"50%": 40, "90%": 108}, "percent_of_heat_by_frequency_cm-1": {"0 to 20": 20, "20 to 40": 31, "40 to 60": 19, "60 to 80": 11, "80 to 100": 6, "100 to 120": 9, "over 120": 5}, "percent_of_heat_by_branch": {"1": 22, "2": 21, "3": 22, "4": 2, "5": 2, "6": 1, "7 to 42": 30}, "modes_that_carry_the_most_heat": [{"branch": 3, "at": "q = (1/7, 0, 0)", "equivalent_wavevectors": 4, "frequency_cm-1": 20, "speed_km_per_s": 3.9, "lifetime_ps": 17, "percent_of_heat": 3.9}, {"branch": 3, "at": "q = (1/7, 0, 1/5)", "equivalent_wavevectors": 8, "frequency_cm-1": 30, "speed_km_per_s": 3.4, "lifetime_ps": 7.0, "percent_of_heat": 2.7}, {"branch": 2, "at": "q = (1/7, 0, 0)", "equivalent_wavevectors": 4, "frequency_cm-1": 9, "speed_km_per_s": 1.8, "lifetime_ps": 56, "percent_of_heat": 2.7}, {"branch": 1, "at": "q = (1/7, 0, 0)", "equivalent_wavevectors": 4, "frequency_cm-1": 9, "speed_km_per_s": 1.8, "lifetime_ps": 52, "percent_of_heat": 2.6}, {"branch": 3, "at": "q = (2/7, 1/7, 1/5)", "equivalent_wavevectors": 16, "frequency_cm-1": 45, "speed_km_per_s": 3.1, "lifetime_ps": 5.4, "percent_of_heat": 2.4}, {"branch": 3, "at": "q = (1/7, 1/7, 0)", "equivalent_wavevectors": 4, "frequency_cm-1": 26, "speed_km_per_s": 3.5, "lifetime_ps": 13, "percent_of_heat": 2.2}, {"branch": 3, "at": "q = (1/7, 1/7, 1/5)", "equivalent_wavevectors": 8, "frequency_cm-1": 34, "speed_km_per_s": 3.3, "lifetime_ps": 7.3, "percent_of_heat": 2.2}, {"branch": 1, "at": "q = (1/7, 0, 1/5)", "equivalent_wavevectors": 8, "frequency_cm-1": 15, "speed_km_per_s": 1.8, "lifetime_ps": 20, "percent_of_heat": 2.1}], "heat_capacity_weighted_anharmonic_linewidth_percent_of_frequency": 2.4, "cubic_forces_at_classical_thermal_displacements_percent_of_harmonic": 18, "four_phonon_percent_of_heat_carrying_phonons_scattering": 13, "tunnelling_percent_of_conductivity": 19}, "structure": {"cell": {"a": 9.598, "c": 9.735}, "sites": [["Ca", "4a", 0, 0, 0], ["La", "8d", 0.3739, 0.25, 0.125], ["Te", "16e", 0.0738, 0.1798, 0.3021]], "relaxed_in": "r²SCAN+rVV10", "starting_structure": "a calculated one from the Materials Project"}, "ground_state": {"method": "r²SCAN+rVV10", "program": "dft", "energy_above_hull_meV_per_atom": 19, "magnetic_order": "none"}, "notes_on_the_results": {"notes": ["The conductivity would be 14% higher without four-phonon scattering, and unchanged in the relaxation-time approximation.", "Our own correction for the longest sound waves, which phono3py's mesh samples poorly, gives 8% of the conductivity.", "The grains' walls are taken to scatter every phonon. The conductivity in grains includes 0.19 W/(m K) of tunnelling, which was calculated again with the walls' scattering added to the modes' widths. The values by axis within one grain include tunnelling.", "Tunnelling isn't calculated again for the mean values without four-phonon scattering and with one isotope of each element, but is held at 0.19 W/(m K).", "By the fitted force constants, the lowest optical mode at Γ is 61 cm⁻¹, with 67% of its kinetic energy on Te and 33% on La; and the lowest mode of the waves that double the cell, at q = (1/2, 0, 1/2), is 38 cm⁻¹, moving the atoms mostly perpendicular to c, with 58% of its kinetic energy on Te and 40% on La. Under 40 cm⁻¹ the fit can be off by tens of cm⁻¹, and can hide a weak instability. A mode can be low because its atoms are heavy, so these shares needn't show which atom is held most loosely.", "A separate calculation of its harmonic spectrum, by frozen waves, found no imaginary mode at its own wavevectors."]}, "run_times": {"this_property": ["Drawing of randomly displaced supercells: 2 s on 4 vCPUs (Intel Xeon).", "r²SCAN+rVV10 single point, 85 runs: from 18 s (42 atoms, 4 k-points) to 3.2 min (56 atoms, 2×2×2 k-mesh) on 4 vCPUs, summing to 96 min.", "r²SCAN+rVV10 single point, 19 runs: from 11 s (70 atoms, 2 k-points) to 82 s (70 atoms, 12 k-points) on 16 vCPUs, summing to 9.2 min.", "r²SCAN DFPT permittivity and Born charges with their ground state (14 atoms, 32 k-points, further k-points of its own for the field's response): 73 s on 4 vCPUs (Intel Xeon Platinum 8488C).", "phono3py and FourPhonon, phonon Boltzmann transport with three-phonon scattering and randomly sampled four-phonon processes, after a fit of force constants to given forces (14 atoms, 490 three-phonon q-points): 2.8 min on 16 vCPUs (AMD EPYC).", "Together these used 9.7 vCPU-hours."]}}